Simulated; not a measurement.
{"material": "bilayer CaMgP₂Se₆", "family": "van der Waals bilayers", "design": {"layer": "CaMgP2Se6"}, "joint": "bilayer CaMgP₂Se₆", "method": "Two layers in vacuum, at 0 K, with their atoms and lattice relaxed in r²SCAN+rVV10 (PAW, 500 eV, and 700 eV for the lattice). They are also pressed up to 1.2 Å closer and relaxed again, and the lower minimum is kept. Stiffnesses are those between the layers' centres of mass, with each plane of atoms free to move as a whole, and that for shear is the mean of two directions. The parted layers keep the joint's lattice. Where a crystal has two unlike gaps that alternate, only one is calculated. Band gaps are found on a k-mesh, where any spin–orbit shift is r²SCAN's, and any shift to HSE06 is interpolated from a mesh that may be coarser. Energies and forces have no spin–orbit coupling or dipole correction. No other stacking, magnetic order or charge-density wave is sought.", "check_against_measurements": {"summary": "Against the shear modes of few-layer graphene, hBN and 18 stacks of chalcogenides, measured by Raman scattering or pump and probe, the mean shear stiffness was 38% off in a change between two of them, and it met the check's bar only without Bi₂Te₃ (Zhao et al., 2014), which had been set aside beforehand. It was too low in every case, and by 26 to 62% in the tellurides, among them MnBi₂Te₄ (Bartram et al., 2022), the only magnet or ternary, and one crystal's softer direction was threefold off (Froehlicher et al., 2017). Against breathing modes the normal stiffness was too low in 17 of 20 crystals, and most of its error is from Bi₂Te₃ and MnBi₂Te₄, whose measurements others contradict. The gap was 0.15 Å wider on average than 26 bulk crystals' (Crystallography Open Database), or 0.08 Å without the four whose outermost atoms are pnictogens. The work of separation missed its bar, and at 0.19 J/m² off in a change did no better than predicting none.", "properties": {"shear stiffness": {"bar": "met", "least_change_taken_as_resolved": "40%"}, "normal stiffness": {"bar": "missed, with an error in a change of 76% on all 20 crystals, against a bar of 28%, and 104% for predicting no change", "least_change_taken_as_resolved": "80%"}, "gap between the layers": {"bar": "missed, with an error in a change of 0.33 Å, against a bar of 0.15, and 0.64 for predicting no change", "least_change_taken_as_resolved": "0.35 Å"}}, "failed": {"work of separation": "an error in a change of 0.19 J/m², against a bar of 0.10 and 0.19 for predicting no change"}}, "start": "The layers began as they lie in a library's structure of the crystal, which a learned potential had relaxed. The library doesn't list that structure as measured. Their gap began at 3.68 Å. Once relaxed, they were pressed 1.2 Å closer and relaxed again, which led to the same energy, within 0.002 J/m².", "spins": "The calculation has no spin polarisation.", "k_mesh": [10, 10], "values": {"normal_stiffness_GPa_per_nm": 40.3, "breathing_mode_per_cm": 29.2, "breathing_mode_share_of_rigid_motion": 1.0, "shear_stiffness_GPa_per_nm": 12.3, "shear_modes_per_cm": [16.1, 16.1], "gap_between_outermost_nuclei_angstrom": 3.295, "nearest_atoms": "Se–Se", "nearest_distance_angstrom": 3.9, "work_of_separation_J_per_m2": 0.222, "rigid_pull_angstrom_and_J_per_m2": [[-0.357, 0.0375], [-0.177, 0.0077], [0.003, 0.0], [0.183, 0.0059], [0.363, 0.0196], [0.543, 0.0371], [0.723, 0.056], [0.903, 0.0744], [1.083, 0.0917]], "one_layer_as_it_lies_in_the_joint": {"method": "HSE06 plus r²SCAN's spin–orbit shift", "band_gap_eV": 3.09}, "bilayer": {"method": "HSE06 plus r²SCAN's spin–orbit shift", "band_gap_eV": 3.06}}, "structure_before_relaxing": {"lattice_angstrom": [[6.638, 0.0, 0.0], [-3.319, 5.7487, 0.0], [0.0, 0.0, 25.92]], "symbols": ["Ca", "Mg", "Se", "Se", "P", "Se", "Se", "Se", "Se", "P", "Ca", "Mg", "Se", "Se", "P", "Se", "Se", "Se", "Se", "P"], "positions_angstrom": [[0.0, 0.0, 9.299], [0.0, 3.832, 9.372], [2.386, 0.012, 11.122], [1.204, 2.122, 7.556], [3.319, 1.916, 8.199], [0.879, 5.731, 7.556], [5.434, 2.06, 11.122], [2.137, 3.676, 11.122], [-2.083, 3.644, 7.556], [3.319, 1.916, 10.465], [3.319, 1.916, 16.54], [0.0, 0.0, 16.614], [-0.933, 1.929, 18.364], [-2.115, 4.039, 14.798], [0.0, 3.832, 15.441], [0.879, 1.898, 14.798], [2.115, 3.976, 18.364], [-1.182, 5.592, 18.364], [1.236, 5.561, 14.798], [0.0, 3.832, 17.707]], "layer": [0, 0, 0, 0, 0, 0, 0, 0, 0, 0, 1, 1, 1, 1, 1, 1, 1, 1, 1, 1]}, "structure": {"lattice_angstrom": [[6.5777, 0.0, 0.0], [-3.2889, 5.6965, 0.0], [0.0, 0.0, 25.92]], "symbols": ["Ca", "Mg", "Se", "Se", "P", "Se", "Se", "Se", "Se", "P", "Ca", "Mg", "Se", "Se", "P", "Se", "Se", "Se", "Se", "P"], "positions_angstrom": [[0.0, 0.0, 9.513], [0.0, 3.798, 9.587], [2.347, 0.022, 11.311], [1.196, 2.089, 7.796], [3.289, 1.899, 8.429], [0.882, 5.688, 7.796], [5.385, 2.022, 11.311], [2.134, 3.653, 11.311], [-2.078, 3.616, 7.796], [3.289, 1.899, 10.668], [3.289, 1.899, 16.334], [0.0, 0.0, 16.394], [-0.926, 1.913, 18.121], [-2.096, 3.984, 14.607], [0.0, 3.798, 15.24], [0.887, 1.889, 14.607], [2.095, 3.938, 18.121], [-1.169, 5.542, 18.121], [1.209, 5.52, 14.607], [0.0, 3.798, 17.48]], "layer": [0, 0, 0, 0, 0, 0, 0, 0, 0, 0, 1, 1, 1, 1, 1, 1, 1, 1, 1, 1]}, "run_times": ["r²SCAN+rVV10 relaxation of the lattice in the DFT code, 2 runs (20 atoms): 380 to 404 s each on 16 vCPUs (AMD EPYC, Intel Xeon).", "r²SCAN+rVV10 relaxation, 3 runs (10 to 20 atoms): 25 to 93 s each on 16 vCPUs (AMD EPYC).", "r²SCAN+rVV10 single points, 9 runs (20 atoms): 194 to 693 s each on 16 vCPUs (AMD EPYC).", "r²SCAN+rVV10 band edges, 4 runs (10 to 20 atoms): 13 to 25 s each on 16 vCPUs (AMD EPYC).", "r²SCAN spin–orbit band edges (10 atoms): 58 s on 16 vCPUs (AMD EPYC).", "HSE06 band edges, 2 runs (10 to 20 atoms): 68 to 130 s each on 16 vCPUs (AMD EPYC).", "r²SCAN spin–orbit band edges (20 atoms): 71 s on 60 vCPUs (AMD EPYC)."]}